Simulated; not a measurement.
{"formula": "Rb2TcI4Br2", "space_group": "C2/m", "property": "orbital make-up of the electronic states", "method": {"name": "r²SCAN+rVV10, with Löwdin's projections of the states", "program": "our DFT code", "known_error": "In our tests on 61 crystals, our DFT code and VASP agreed within 0.05 eV on a centre and 1 point on a share nine times in ten, but another choice of orbitals often changes a share by 10 to 60% of itself, and typically moves a centre by 0.1 eV, or by 0.3 for an early metal's d and 0.7 for a metal's p."}, "notes": ["Our DFT code projects the states on free atoms' orbitals, made orthogonal by Löwdin's method, and our own script averages over energy, so counts and shares are approximate.", "A shell's centre is the mean energy of the middle 80% of its filled states, over all its element's atoms, and its marks are the means around their 10% and 90% points. Its count includes its share of the bonds, so a formally empty shell has one too.", "Energies are from the valence-band top, and states are counted down to −12 eV, or −17 for Rb 4p, I 5p and Br 4p. A shell may have gaps between its marks, so its centre is a mean and needn't be a level. Weight in a distant band can pull a mark far out, and the centre too.", "The shares of the highest filled and the lowest empty state are means over any states that are degenerate with them. Those within 0.3 eV can differ, since a flatter band nearby can outweigh that state.", "The rest of the states lies in shells that aren't named, such as most elements' outer s, or in no orbital, as between the atoms. Most metals' empty p shells aren't projected on, so their neighbours' counts and shares take in part of that weight.", "These states are calculated without spin–orbit coupling, which would split Br 4p, I 5p and Rb 4p.", "The remaining notes are on the crystal's structure and ground state.", "Without a U, the gap in r²SCAN+rVV10 of a compound with moments on an open d shell can be several times too narrow.", "r²SCAN+rVV10 can choose the wrong magnetic order, or give one to a crystal that really has none."], "structure": {"cell": {"a": 10.383, "b": 11.42, "c": 7.629, "beta": 133.05}, "sites": [["Rb", "4h", 0, 0.2273, 0.5], ["Tc", "2a", 0, 0, 0], ["I", "4g", 0, 0.2408, 0], ["I", "4i", 0.2822, 0, 0.4872], ["Br", "4i", 0.2077, 0, 0.9355]], "relaxed_in": "r²SCAN+rVV10", "starting_structure": "a calculated one from the Alexandria database"}, "values": {"filled_shells": {"Rb 4p": {"electrons_per_atom": 6.0, "centre_eV": -10.08, "lower_mark_eV": -10.1, "upper_mark_eV": -10.0}, "Tc 4d": {"electrons_per_atom": 5.5, "centre_eV": -2.93, "lower_mark_eV": -4.0, "upper_mark_eV": -0.8}, "I 5p": {"electrons_per_atom": 5.4, "centre_eV": -1.6, "lower_mark_eV": -3.4, "upper_mark_eV": -0.5}, "Br 4p": {"electrons_per_atom": 5.4, "centre_eV": -2.21, "lower_mark_eV": -4.0, "upper_mark_eV": -0.7}}, "shares_within_0.3_eV_of_the_valence_band_top_percent": {"I 5p": 97, "Br 4p": 1, "Tc 4d": 1, "the rest": 1}, "shares_within_0.3_eV_of_the_conduction_band_bottom_percent": {"Tc 4d": 79, "I 5p": 12, "Br 4p": 7, "the rest": 3}, "shares_of_the_highest_filled_state_percent": {"I 5p": 99}, "shares_of_the_lowest_empty_state_percent": {"Tc 4d": 82, "Br 4p": 9, "I 5p": 4, "the rest": 4}}, "ground_state": {"method": "r²SCAN+rVV10", "program": "our DFT code", "energy_above_hull_meV_per_atom": 2, "magnetic_order": "antiferromagnetic"}, "notes_on_the_results": {"notes": ["The highest energy at which Rb 4p holds most of the states is −10.00 eV, and the next band begins 5.40 eV above that."]}, "run_times": {"this_property": ["Our DFT code, r²SCAN+rVV10 single point with density of states (18 atoms, 48 k-points, 320-point k-mesh for the density of states, spin-polarised): 3.7 min on 16 vCPUs (Intel Xeon)."]}}